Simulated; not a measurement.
{"formula": "LiNbFeSn", "space_group": "F-43m", "property": "refractive index and optical absorption", "method": {"name": "r²SCAN by independent particles, moved to HSE06's gap, without excitons, local fields, phonons or spin–orbit coupling", "program": "dft", "known_error": "In our tests on 54 crystals with direct gaps over 1.2 eV, it missed the refractive index measured below the gap by 3% on average, while Abbe numbers were about a quarter too high, and absorption near the edge was often only half the measured."}, "notes": ["The onsets share the error of HSE06's gap. In our tests on eight compounds of Cr, Fe, Co or Ni without moments, HSE06's gap was always wider than the measured one, by 0.5 to 2.3 eV, about as much as it lay above plain r²SCAN's.", "The remaining notes are on the crystal's structure and ground state.", "r²SCAN puts the magnetic metals Cr, Fe and Co too low in energy beside many of their compounds, so one that has been made can seem unstable, most of all where that element is among its competing phases.", "In an intermetallic compound, boride, carbide or silicide of a transition metal, the gap in r²SCAN can be too wide as well as too narrow."], "caution": "Some of these results are doubtful; see the notes after them.", "structure": {"cell": {"a": 6.119}, "sites": [["Li", "4a", 0, 0, 0], ["Nb", "4c", 0.25, 0.25, 0.25], ["Fe", "4b", 0.5, 0.5, 0.5], ["Sn", "4d", 0.75, 0.75, 0.75]], "relaxed_in": "r²SCAN", "starting_structure": "a calculated one from the Open Quantum Materials Database"}, "values": {"refractive_index_at_long_wavelengths": 4.88, "electronic_permittivity": 23.8, "refractive_index_at_589_nm": 6.63, "abbe_number": null, "onset_of_direct_absorption_at_1_per_μm_eV": 1.77, "onset_above_band_gap_eV": 0.6, "onset_of_direct_absorption_at_10_per_μm_eV": 1.84, "direct_absorption_at_589_nm_per_μm": 93, "efficiency_of_an_ideal_solar_cell_0.5_μm_thick_by_direct_absorption_percent": 16.2}, "ground_state": {"method": "r²SCAN", "program": "dft", "energy_above_hull_meV_per_atom": 127, "magnetic_order": "none"}, "notes_on_the_results": {"notes": ["Every transition is moved up by 0.32 eV, which makes the least direct gap 1.77 eV, as in HSE06. The band gap in HSE06 is 1.17 eV, and without phonons nothing is absorbed between the two.", "The transition across r²SCAN's least direct gap, at W, is weak: its Kane energy 2|p|²/m is 0.82 eV, as a mean over polarisations. The first transition at that point whose mean Kane energy is 1 eV or more lies 0.41 eV higher. But absorption is strong just above that gap, so the transition across the least direct gap doesn't describe the edge.", "Up to 9 eV, the mean ε₂, smoothed by 0.1 eV, has peaks of 62 at 2.1 eV, 31 at 3.1 eV, 14 at 5.8 eV and 6.8 at 8.6 eV.", "Light of 589 nm lies above the direct gap, so the index there is the real part of a complex one, which we haven't tested and which can change fast with the wavelength. The index doesn't rise from 656 nm to 486, where it is 10.09 and 3.98, so it has no Abbe number.", "Sunlight (AM1.5G) offers 41.2 mA/cm² above the band gap of 1.17 eV, of which a film 500 nm thick on a mirror, with no reflection at its front, absorbs 20.4 by direct transitions. With only the radiative loss of a perfect absorber with that gap, a film's efficiency would be 16.2%. With so indirect a gap a real film also absorbs with a phonon's help, as silicon does, and could be far more efficient.", "Spin–orbit coupling, which is left out, narrows the least direct gap by 0.13 eV, and may move the onsets by as much."]}, "run_times": {"this_property": ["HSE06 single point with band energies (4 atoms, 7×7×7 k-mesh, bands at 6 k-points): 13 s on 16 vCPUs (Intel Xeon).", "r²SCAN single point with independent-particle optics (4 atoms, 8×8×8 k-mesh, 46 bands, k·p interpolation between the k-points): 13 s on 4 vCPUs (Intel Xeon).", "r²SCAN single point with independent-particle optics (4 atoms, 8×8×8 k-mesh, 1 k-point for the optics, 17 empty bands): 5 s on 4 vCPUs (Intel Xeon).", "Together these used 4.7 vCPU-minutes."]}}